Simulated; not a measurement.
{"formula": "C14H18I2N2", "space_group": "P2_1/c", "property": "orbital make-up of the electronic states", "method": {"name": "r²SCAN+rVV10, with Löwdin's projections of the states", "program": "our DFT code", "known_error": "In our tests on 61 crystals, our DFT code and VASP agreed within 0.05 eV on a centre and 1 point on a share nine times in ten, but another choice of orbitals often changes a share by 10 to 60% of itself, and typically moves a centre by 0.1 eV, or by 0.3 for an early metal's d and 0.7 for a metal's p."}, "notes": ["Our DFT code projects the states on free atoms' orbitals, made orthogonal by Löwdin's method, and our own script averages over energy, so counts and shares are approximate.", "A shell's centre is the mean energy of the middle 80% of its filled states, over all its element's atoms, and its marks are the means around their 10% and 90% points. Its count includes its share of the bonds, so a formally empty shell has one too.", "Energies are from the valence-band top, and states are counted down to −12 eV. A shell may have gaps between its marks, so its centre is a mean and needn't be a level. Weight in a distant band can pull a mark far out, and the centre too.", "The shares of the highest filled and the lowest empty state are means over any states that are degenerate with them. Those within 0.3 eV can differ, since a flatter band nearby can outweigh that state.", "The rest of the states lies in shells that aren't named, such as most elements' outer s, or in no orbital, as between the atoms.", "These states are calculated without spin–orbit coupling, which would split I 5p.", "The remaining notes are on the crystal's structure and ground state.", "With spin–orbit coupling a gap in r²SCAN+rVV10 is usually too narrow, so it needn't be nearer the real one than the gap without."], "caution": "Some of these results are doubtful; see the notes after them.", "structure": {"cell": {"a": 6.256, "b": 12.845, "c": 10.126, "beta": 104.86}, "sites": [["C", "4e", 0.0208, 0.0294, 0.4422], ["C", "4e", 0.0958, 0.5947, 0.2876], ["C", "4e", 0.1483, 0.1974, 0.1102], ["C", "4e", 0.1397, 0.538, 0.182], ["C", "4e", 0.2246, 0.0783, 0.4525], ["C", "4e", 0.2609, 0.1325, 0.3435], ["C", "4e", 0.2619, 0.1256, 0.0308], ["H", "4e", 0.0095, 0.7255, 0.4528], ["H", "4e", 0.1514, 0.0624, -0.0151], ["H", "4e", 0.2136, 0.6051, 0.3858], ["H", "4e", 0.2544, 0.2372, 0.6537], ["H", "4e", 0.3001, -0.0006, 0.7003], ["H", "4e", 0.3079, 0.1684, 0.9492], ["H", "4e", 0.3587, 0.0766, 0.545], ["H", "4e", 0.415, 0.1725, 0.346], ["H", "4e", 0.4113, 0.0922, 0.0974], ["N", "4e", 0.1013, 0.1406, 0.2263], ["I", "4e", 0.3119, 0.654, 0.7236]], "relaxed_in": "r²SCAN+rVV10", "starting_structure": "a measured one from the Crystallography Open Database"}, "values": {"filled_shells": {"C 2p": {"electrons_per_atom": 2.7, "centre_eV": -5.69, "lower_mark_eV": -9.4, "upper_mark_eV": -2.7}, "H 1s": {"electrons_per_atom": 0.7, "centre_eV": -6.1, "lower_mark_eV": -10.4, "upper_mark_eV": -3.8}, "N 2p": {"electrons_per_atom": 2.6, "centre_eV": -6.69, "lower_mark_eV": -10.5, "upper_mark_eV": -3.0}, "I 5p": {"electrons_per_atom": 5.8, "centre_eV": -0.14, "lower_mark_eV": -0.3, "upper_mark_eV": 0.0}}, "shares_within_0.3_eV_of_the_valence_band_top_percent": {"I 5p": 94, "C 2p": 3, "H 1s": 1, "the rest": 2}, "shares_within_0.3_eV_of_the_conduction_band_bottom_percent": {"C 2p": 70, "N 2p": 23, "I 5p": 3, "H 1s": 1, "the rest": 3}, "shares_of_the_highest_filled_state_percent": {"I 5p": 94, "C 2p": 4, "N 2p": 1, "the rest": 1}, "shares_of_the_lowest_empty_state_percent": {"C 2p": 71, "N 2p": 23, "I 5p": 2, "H 1s": 1, "the rest": 3}}, "ground_state": {"method": "r²SCAN+rVV10", "program": "our DFT code", "energy_above_hull_meV_per_atom": 167, "magnetic_order": "none"}, "notes_on_the_results": {"notes": ["What a shell has below the lowest energy that is counted, as in the 2s bands of N, O and F, is left out, so its count can be short. That limit may run through a band here, so the marks and centres of H 1s and N 2p may depend on it.", "The remaining notes are on the crystal's structure and ground state.", "In our tests on crystals of molecules, so narrow a gap in r²SCAN+rVV10 was typically 25 to 40% narrower than HSE06's, which may itself be too narrow."]}, "run_times": {"this_property": ["Our DFT code, r²SCAN+rVV10 single point with density of states (72 atoms, 36 k-points, 270-point k-mesh for the density of states): 4.4 min on 16 vCPUs (Intel Xeon)."]}}